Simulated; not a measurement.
{"fragment": "SiCl3", "formula": "SiCl3", "face": "Mo(111)", "about": "Part of a network of reactions for the thermal atomic layer deposition of Mo on itself. The slab was cut from the crystal at rev-vdW-DF2's lattice (a = 3.149 Å), and is 9.7 Å thick, with its lowest 50% of atoms held. In rev-vdW-DF2 its surface energy is 8% above that of the lowest face that was tried, (110). In rev-vdW-DF2's tests of this slab with Cl, CO and an adatom, a finer k-mesh than the energies' moved an energy of adsorption by up to 0.03 eV (1.5%), a wider cell (where the site was the same) by 0.010 eV (0.6%), and more held layers by 0.06 eV (3.7%), where the percentages are of those energies' mean size.", "method": "Plane-wave PAW DFT. rev-vdW-DF2 made the structures and vibrations, from starts that learned potentials proposed, and r²SCAN+rVV10, optB88-vdW and RPBE are single points on those structures. optB88-vdW is close kin to rev-vdW-DF2, so their agreement shows little, and RPBE has no dispersion, so it binds large fragments too weakly. A star marks what is adsorbed. Each fragment is alone in its cell on a clean face, where a film that grows is crowded and rough. Energies are electronic, with no zero-point energy unless they say so. The slab is Mo84, with its lowest 42 atoms held, in a cell of 1.20 nm² by 27.5 Å, with a dipole correction. Its k-mesh is 2×2 shifted for structures and 3×3 shifted for energies, which are extrapolated from a Gaussian smearing of 0.2 eV. Each energy had a search for lower electronic states. rev-vdW-DF2's also tested for a magnet, and the other methods have spin only where it found one. Free molecules and solids were relaxed in rev-vdW-DF2 too, in cells and meshes of their own, and each method has one cutoff for them and the slab. Atoms count as bonded within 1.22 times the sum of their covalent radii plus 0.1 Å, and hollows of different stacking aren't told apart. Wavenumbers are with the slab held still, so by the reduced mass the stretch of a bond to one of its atoms is too low, by up to about half where that atom is much the lighter.", "search": "The learned potential PET-MAD relaxed 112 starts, which were made by docking it at random sites. It then tried 64 changes to the lowest. Another learned potential relaxed 144 more starts. DFT relaxed 2 of the proposed structures.", "known_errors": ["Against 9 binding energies of H, O and small molecules on Ru, Rh and Ir, derived from measurements, the mean absolute error was 0.33 eV (29% of the mean size) in rev-vdW-DF2, 0.49 (43%) in r²SCAN+rVV10, 0.33 (29%) in optB88-vdW and 0.29 (25%) in RPBE. In rev-vdW-DF2, all of them were too strong. RPBE's error is mostly that of NH₃ and two alkanes, which it binds too weakly or not at all. In rev-vdW-DF2, 7 differences between them of over 0.2 eV (0.61 on average) were 25% off, and 100% had the right sign. So rev-vdW-DF2 missed our pass mark (0.2 eV and 25%, with differences under 50% off and 85% right in sign). Trends between faces are barely tested. No measured case had a halogen, a precursor or a large ligand, or was on Mo or a compound.", "A random 75 early fragments were searched again, about three times as hard and from another seed. In rev-vdW-DF2 that found a state over 0.1 eV lower (3% of a mean formation energy) in 6 of them, by at most 0.8 eV. The larger ones among them had had about 50 to 65 starts on PET-MAD, where later ones have 112."], "first_starts_that_became_something_else_on_PET-MAD": {"3 Cl* + Si*": 60, "SiCl2* + Cl*": 7, "SiCl* + 2 Cl*": 2}, "formation_energy_eV": {"reaction": "3 HCl(g) + SiH4(g) → SiCl3* + 3.5 H2(g)", "rev-vdW-DF2": -5.03, "r²SCAN+rVV10": -5.37, "optB88-vdW": -5.11, "RPBE": -3.78, "range": "1.59 eV, 33% of their mean size (0.34 eV without RPBE)", "signs": "agree"}, "in_rev-vdW-DF2": {"bonded": "Cl to 1 Mo (×3); Si to 4 Mo", "bonds_to_the_slab_Å": {"Cl1–Mo(s)": [2.64], "Si2–Mo(s)": [2.35, 3.03, 3.04, 3.05], "Cl3–Mo(s)": [2.63], "Cl4–Mo(s)": [2.63]}, "own_bonds_Å": {"Cl1–Si2": 2.2, "Si2–Cl3": 2.2, "Si2–Cl4": 2.2}, "bader_charge_e": -0.71, "bader_charges_e": {"Cl1": -0.7, "Si2": 1.39, "Cl3": -0.7, "Cl4": -0.7}, "work_function_eV": {"clean": 4.27, "with_it": 4.35}, "d_band_centre_of_the_bonded_atoms_when_clean_eV": -0.12, "largest_move_of_a_slab_atom_Å": 0.14, "wavenumbers_cm-1": "48 55 55 139 139 147 149 171 227 354 358 420", "structure_Å": "Cl1 0.00 0.00 2.65; Si2 -1.26 -1.47 1.61; Cl3 -0.63 -3.31 2.65; Cl4 -3.17 -1.11 2.65; Mo(s) 0.48 0.53 0.11; Mo(s) -1.25 -1.48 -0.75; Mo(s) -0.38 -3.97 0.11; Mo(s) -3.85 -0.97 0.11"}, "doubts": ["Some of these results are doubtful; see the notes after them."], "notes_on_the_results": {"doubts": ["In DFT 1 of its 2 starts didn't stay whole, and the lowest of those became 3 Cl* + Si*, so this minimum may be a high and short-lived one, whose energy is no guide to how strongly the face binds it."]}, "run_times": ["a search for a fragment's poses with the learned potential PET-MAD (88 atoms): 395 s on 16 vCPUs (AMD EPYC).", "relaxations with a learned potential, and not DFT (88 atoms): 29 s on one shared H100.", "rev-vdW-DF2 relaxation of a slab, 3 runs (84 to 88 atoms): 71 to 714 s each on 16 vCPUs (AMD EPYC, Intel Xeon).", "rev-vdW-DF2 single point on a slab, with a search for lower electronic states, 2 runs (84 atoms): 73 to 595 s each on 16 vCPUs (AMD EPYC, Intel Xeon).", "r²SCAN+rVV10 single point on a slab, with a search for lower electronic states, 2 runs (84 to 88 atoms): 220 to 291 s each on 16 vCPUs (AMD EPYC).", "optB88-vdW single point on a slab, with a search for lower electronic states, 2 runs (84 to 88 atoms): 70 to 80 s each on 16 vCPUs (AMD EPYC).", "RPBE single point on a slab, with a search for lower electronic states, 2 runs (84 to 88 atoms): 80 to 235 s each on 16 vCPUs (AMD EPYC, Intel Xeon).", "a run of the DFT code that needed more memory (88 atoms): 907 s on 16 vCPUs (Intel Xeon).", "rev-vdW-DF2 single point on a slab, with a search for lower electronic states (88 atoms): 332 s on 32 vCPUs (AMD EPYC).", "rev-vdW-DF2 force constants of an adsorbate by finite differences in the DFT code (88 atoms): 512 s on 16 vCPUs (AMD EPYC)."]}